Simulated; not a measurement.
{"what": "the Al 2p and O 1s XPS lines at a defect", "defect": "a vacancy of O", "place": "2.7 Å into the amorphous Al₂O₃ from interface 1, the Ga face, (0001), of Al₀.₂₅Ga₀.₇₅N under Al₂O₃", "stack": "Al₂O₃ on Al₀.₂₅Ga₀.₇₅N(0001)", "series": ["XPS lines: the O vacancy in a stack of Al₂O₃ on Al₀.₂₅Ga₀.₇₅N(0001), by its depth at interface 1, the Ga face, (0001), of Al₀.₂₅Ga₀.₇₅N under Al₂O₃"], "model": "The clean cell has 285 atoms and is 11.5 × 11.5 Å in the plane. It repeats 13 Å of Al₀.₂₅Ga₀.₇₅N and 11 Å of amorphous Al₂O₃, with no vacuum. The cell is a periodic stack of 13 Å of Al₀.₂₅Ga₀.₇₅N(0001), at GaN's r²SCAN lattice in the plane, and 11 Å of amorphous Al₂O₃, of about 3.2 g/cm³. The alloy's Al atoms lie at random, while its band edges are those of an ordered crystal. The channel's two faces have 12 N–Al, 10 Ga–O, 4 Al–O, 3 N–H and 1 Ga–H bonds. The film has just enough oxygen to close every shell. The learned potentials NEP89 and PET-MAD melted the film and cooled it over about 110 ps, with restraints that kept the faces' chosen bonds, the layers and a small dipole, and hindered its crystallising. It was chosen from several such quenches for a clean gap and a weak field in the channel, in r²SCAN, as Al₂O₃ on GaN(0001), whose elements were then changed. r²SCAN made and undid 24 defects in it, to let it settle, and relaxed its atoms and its period. A real interface has many local structures, and this is only one model. The disorder of so small a cell leaves a built-in field of about 0.6 V/nm in the film, in HSE06, which shifts its levels with depth. The Al₂O₃ has partly ordered, following the crystal, with its O in five planes, so it is no true glass, though its band edges are taken as the glass's.", "method": "XPS binding energies by ΔSCF in VASP 6.6.1, with plane waves to 420 eV and PAW potentials, in the screened hybrid HSE06, the meta-GGA r²SCAN and the GGA PBEsol, each self-consistent. A binding energy is the total energy with one core electron taken from one atom, less the ground state's, with the atoms held. The valence electrons relax about the hole. The hole is spherical and has no spin, and the other core electrons are frozen, so there are no multiplets, spin–orbit splittings, satellites or widths. The structures were relaxed beforehand in our DFT code's HSE06. The runs have the one k-point (¼, ¼, ¼). The electron leaves the cell, and the hole's periodic images are removed by this study's own solution of Komsa and Pasquarello's model, with the layers' calculated optical permittivities. That leaves a lone hole at its nearest interface, with the thick layer on each side going on for ever, and with any layer of under 8.5 Å between them as it is. No layer has free carriers. The defect has the lowest form that a search found near its site, from starts that were built by rule or proposed by learned potentials. It's named as it was built, and its bonds show what it became. Only a few of the added and near atoms have a hole. Most near ones were picked for a bond to an added atom or for the largest change of their potential in our DFT code, so they aren't typical. Each charge has the spin that a search for lower electronic states found in our DFT code, and keeps it with the hole. Of the charges that stayed at the defect, those given are up to three that HSE06 has lowest as the Fermi level crosses the gap of Al₀.₂₅Ga₀.₇₅N, with the one at its top, and the neutral one of a bare O vacancy. None under −4 was tried, and those over +4 only for some impurities and added protons. The defect's own images are removed by that model too, with static permittivities, and its cell is lined up with the clean stack at the far atoms. The PAW files are Al_GW, Ga_d, H, N and O. VASP's warning from BRMIX comes once, as a charged cell's run starts from neutral atoms' densities, and is harmless there. Where mixing didn't settle, a run went on by direct minimisation, and any error from FEXCP is that first try's.", "known_errors": "Against measurements, this study's HSE06 values (r²SCAN's at metals) were off on average by 0.32 eV (28.4%) in 55 shifts of atoms at interfaces or defects (with the right sign in 50 of the 51 of 0.3 eV or more), 0.33 eV (12.1%) in 16 shifts between layers (with the right sign in 16 of the 16 of 0.3 eV or more) and 0.42 eV (42% of a typical shift of 1 eV) in 38 lines counted from another element's or from a metal's Fermi level. Our marks are 25% with nine right signs in ten for each of the first two groups, and 0.5 eV for the third. By those, the first misses. Without GeO₂'s values, whose miss led us to change Ge's PAW file, the first group was 0.29 eV (26.6%) off, and the first misses. 49 more measured values have no calculated one. A measured peak's assignment to a bonding is itself often inferred, and some were measured on another shell, as Ga's and Ge's 3d. Of the shifts in the first two groups, O's 12 were 0.50 eV (32.1%) off. As a test of the frozen core, HSE06's shifts between gas molecules were set against all-electron ΔSCF in PySCF: Al 2p was, on average over 2 shifts, 0.15 eV (12%) off; O 1s was, on average over 15 shifts, 0.02 eV (1%) off. In r²SCAN, a cell of twice the area moved six shifts in three clean stacks by up to 0.04 eV (4% of a shift of 1 eV), and a 4 × 4 mesh of k-points by up to 0.01. A shift between two layers includes this model's interface dipole. Its error can only be judged from the band offsets, which have the functional's own error too. In our DFT code's HSE06 its barrier for holes from Al₀.₂₅Ga₀.₇₅N into amorphous Al₂O₃, at its (0001) face, is 0.77 eV (77%) under the median of 2 laboratories' measurements. Over this study's defects the size checks average 0.02, 0.03 and 0.07 eV at charges 0, ±1 and ±2 (about 9, 3 and 6% of the initial-state changes), though far-reaching forms have none. At ±3 and ±4, where few have one, the correction for the defect's images averages 0.4 eV (25%). No higher charge has one, so those are the least sure. ", "notes": ["With the defect in charge 0, Al209 lies 2.3 Å from its own site in the clean stack."], "conventions": "A shift is positive where the binding energy is higher, and counts from a layer's mean line in the clean stack: Al 2p from that of the Al₀.₂₅Ga₀.₇₅N and O 1s from that of the amorphous Al₂O₃. A mean line is that of the layer's regular inner atoms, with their mean initial state and the mean screening of up to three of them. A shift's initial-state part is that of the core's Kohn–Sham level in the ground state, and its final-state part is the rest, which comes from how the hole is screened. Each binding energy is calculated as a difference from the same line in a gas, and put on an absolute scale by the measured Al 2p at 79.33 eV in Al(C₅H₇O₂)₃ (as given in Schaaf, Lawrence Berkeley Laboratory preprint LBL-4176, 1975, on an old scale that is probably about 0.2 eV low) and O 1s at 539.9 eV in H₂O (as given in Huang, J. Chem. Theory Comput., 20, 7990, 2024). A shift uses no measured value. The valence edge of Al₀.₂₅Ga₀.₇₅N is its bulk's, at the layer's middle in the clean stack, in each functional's own bands, and a crystal's includes spin–orbit coupling. Its distance from this cell's last filled level is our DFT code's, with r²SCAN's for PBEsol. A measurement from the Fermi level is higher by that level's height over the edge. An IAO charge is an atom's charge in our DFT code's intrinsic atomic orbitals, in HSE06, without the hole. Atoms keep their numbers in the clean stack. A depth counts from the plane that divides two layers, which an interface's own atoms can lie on either side of. Interface 1 is the Ga face, (0001), of Al₀.₂₅Ga₀.₇₅N under Al₂O₃. Interface 2 is the N face, (000-1), of Al₀.₂₅Ga₀.₇₅N under Al₂O₃. Added atoms follow the last. A change is an atom's binding energy with the defect, less its own in the clean stack. Places in Å count from the defect's centre, with z across the layers. A size check is what a cell of twice the area, relaxed again, would add to a line's initial-state part, going by the potential at that atom in our DFT code's HSE06. The values don't include it.", "mean_lines_of_the_clean_stack": [{"line": "Al 2p", "layer": "Al₀.₂₅Ga₀.₇₅N", "inner_atoms": 11, "of_which_a_hole_counts_in_the_mean": 1, "shift_eV": "the zero", "Al 2p binding energy from the valence edge of Al₀.₂₅Ga₀.₇₅N, eV": {"HSE06": 71.44, "r²SCAN": 71.99, "PBEsol": 72.3}, "standard_deviation_of_their_initial_state_shifts_in_PBEsol_eV": 0.08, "slope_of_the_layer's_initial_state_shifts_along_z_in_PBEsol_eV_per_nm": -0.04, "part of the line that is screening by the other layers, in the continuum model, eV": 0.04}, {"line": "Al 2p", "layer": "amorphous Al₂O₃", "inner_atoms": 27, "of_which_a_hole_counts_in_the_mean": 3, "shift_eV": {"HSE06": 1.28, "r²SCAN": 1.3, "PBEsol": 1.19}, "Al 2p binding energy from the valence edge of Al₀.₂₅Ga₀.₇₅N, eV": {"HSE06": 72.72, "r²SCAN": 73.29, "PBEsol": 73.49}, "standard_deviation_of_their_initial_state_shifts_in_PBEsol_eV": 0.39, "slope_of_the_layer's_initial_state_shifts_along_z_in_PBEsol_eV_per_nm": 0.51, "part of the line that is screening by the other layers, in the continuum model, eV": -0.08}, {"line": "O 1s", "layer": "amorphous Al₂O₃", "inner_atoms": 40, "of_which_a_hole_counts_in_the_mean": 3, "shift_eV": "the zero", "O 1s binding energy from the valence edge of Al₀.₂₅Ga₀.₇₅N, eV": {"HSE06": 528.96, "r²SCAN": 529.58, "PBEsol": 529.88}, "standard_deviation_of_their_initial_state_shifts_in_PBEsol_eV": 0.44, "slope_of_the_layer's_initial_state_shifts_along_z_in_PBEsol_eV_per_nm": 0.51, "part of the line that is screening by the other layers, in the continuum model, eV": -0.09}], "the_same_atoms_in_the_clean_stack": [{"atom": "Al209", "place": "4.4 Å into the amorphous Al₂O₃ from interface 1", "bonds_angstrom": {"O217": 1.729, "O239": 1.81, "O234": 1.853, "O181": 1.927, "O233": 1.933}, "iao_charge": 1.32, "Al 2p shift, eV": {"HSE06": 0.62, "r²SCAN": 0.64, "PBEsol": 0.56}, "parts_of_PBEsol's_shift_eV": {"initial_state": -0.1, "final_state": 0.66}}, {"atom": "O217", "place": "4.9 Å into the amorphous Al₂O₃ from interface 1", "bonds_angstrom": {"Al174": 1.689, "Al209": 1.729}, "bond_angles_degrees": [120], "iao_charge": -0.96, "O 1s shift, eV": {"HSE06": -1.36, "r²SCAN": -1.34, "PBEsol": -1.3}, "parts_of_PBEsol's_shift_eV": {"initial_state": -1.24, "final_state": -0.06}}, {"atom": "O261", "place": "3.1 Å into the amorphous Al₂O₃ from interface 1", "bonds_angstrom": {"Al199": 1.729, "Al189": 1.795, "Al253": 1.906}, "bond_angles_degrees": [97, 113, 123], "iao_charge": -0.91, "O 1s shift, eV": {"HSE06": -0.59, "r²SCAN": -0.59, "PBEsol": -0.56}, "parts_of_PBEsol's_shift_eV": {"initial_state": -0.69, "final_state": 0.13}}], "with_the_defect": [{"charge": "+2", "net_spin_moment_mu_B": 0, "Fermi levels at which our DFT code's HSE06 has it lowest of the charges that stayed at the defect, in eV over the valence edge of Al₀.₂₅Ga₀.₇₅N where that layer comes nearest, in a gap of 3.71 eV": [0.0, 3.39], "place": "2.7 Å into the amorphous Al₂O₃ from interface 1", "new_bonds_angstrom": {"Al209–O261": 1.89, "O217–Al276": 1.84}, "broken_bonds_angstrom": {"Al253–O261": 2.96, "O267–Al275": 2.48}, "atoms_with_a_hole": [{"atom": "Al209", "which": "1.7 Å from the defect's centre", "place": "4.2 Å into the amorphous Al₂O₃ from interface 1", "bonds_angstrom": {"O239": 1.783, "O181": 1.843, "O217": 1.851, "O233": 1.873, "O261": 1.893}, "iao_charge": 1.31, "Al 2p shift, eV": {"HSE06": 2.1, "r²SCAN": 2.1, "PBEsol": 1.94}, "parts_of_PBEsol's_shift_eV": {"initial_state": 1.27, "final_state": 0.67}, "change_eV": {"HSE06": 1.48, "r²SCAN": 1.46, "PBEsol": 1.38}, "parts_of_PBEsol's_change_eV": {"initial_state": 1.37, "final_state": 0.01}, "size_check_eV": 0.05}, {"atom": "O217", "which": "1.5 Å from the defect's centre", "place": "3.7 Å into the amorphous Al₂O₃ from interface 1", "bonds_angstrom": {"Al174": 1.817, "Al276": 1.837, "Al209": 1.851}, "bond_angles_degrees": [92, 120, 123], "iao_charge": -0.89, "O 1s shift, eV": {"HSE06": 1.38, "r²SCAN": 1.34, "PBEsol": 1.25}, "parts_of_PBEsol's_shift_eV": {"initial_state": 1.26, "final_state": -0.01}, "change_eV": {"HSE06": 2.73, "r²SCAN": 2.67, "PBEsol": 2.54}, "parts_of_PBEsol's_change_eV": {"initial_state": 2.5, "final_state": 0.04}, "size_check_eV": 0.0}, {"atom": "O261", "which": "1.9 Å from the defect's centre", "place": "3.0 Å into the amorphous Al₂O₃ from interface 1", "bonds_angstrom": {"Al189": 1.754, "Al199": 1.822, "Al209": 1.893}, "bond_angles_degrees": [94, 117, 148], "iao_charge": -0.89, "O 1s shift, eV": {"HSE06": 1.27, "r²SCAN": 1.24, "PBEsol": 1.15}, "parts_of_PBEsol's_shift_eV": {"initial_state": 1.17, "final_state": -0.02}, "change_eV": {"HSE06": 1.85, "r²SCAN": 1.84, "PBEsol": 1.71}, "parts_of_PBEsol's_change_eV": {"initial_state": 1.87, "final_state": -0.16}, "size_check_eV": 0.07}], "near_atoms_angstrom": {"O217": [0.9, 0.71, 1.03], "Al209": [-0.02, -0.81, 1.54], "Al276": [1.33, 1.09, -0.72], "O261": [-1.4, -1.21, 0.31], "Al189": [-2.03, 0.43, 0.28], "O153": [1.19, -0.38, -1.69], "O181": [1.13, -1.98, 0.72], "Al196": [0.96, -2.05, -1.02], "O233": [-1.28, 0.37, 2.28], "O164": [-2.05, 0.78, -1.52], "O267": [-1.63, 2.18, 0.46], "O154": [0.66, 2.55, -1.49], "O206": [3.01, 0.81, -0.15], "O163": [-0.62, -2.55, -1.79], "Al174": [2.61, 0.95, 1.57], "Al199": [-2.17, -2.42, -0.81], "O239": [0.17, -1.91, 2.93]}, "PBEsol's initial-state changes of the near atoms' lines, with no hole, eV": {"O217 1s": 2.5, "Al209 2p": 1.37, "Al276 2p": 0.91, "O261 1s": 1.87, "Al189 2p": 1.16, "O153 1s": 0.97, "O181 1s": 0.8, "Al196 2p": 0.44, "O233 1s": 0.93, "O164 1s": 0.77, "O267 1s": 0.69, "O154 1s": 0.63, "O206 1s": 0.39, "O163 1s": 0.48, "Al174 2p": 1.55, "Al199 2p": 1.11, "O239 1s": 0.85}}, {"charge": "0", "net_spin_moment_mu_B": 0, "Fermi levels at which our DFT code's HSE06 has it lowest of the charges that stayed at the defect, in eV over the valence edge of Al₀.₂₅Ga₀.₇₅N where that layer comes nearest, in a gap of 3.71 eV": [3.4, 3.71], "place": "2.7 Å into the amorphous Al₂O₃ from interface 1", "new_bonds_angstrom": {"O153–Al209": 1.8, "O164–Al276": 1.79, "O181–Al189": 2.1, "Al189–O217": 1.81, "Al189–O239": 1.81, "Al196–O225": 1.96, "O206–Al209": 1.79, "Al209–Al276": 2.46, "O267–Al276": 1.84}, "broken_bonds_angstrom": {"O153–Al276": 3.28, "O164–Al189": 4.2, "Al189–O246": 3.44, "Al189–O267": 3.55, "O206–Al276": 3.71, "Al209–O233": 4.03, "Al209–O239": 3.86, "O237–Al262": 2.89}, "atoms_with_a_hole": [{"atom": "Al209", "which": "1.5 Å from the defect's centre", "place": "2.4 Å into the amorphous Al₂O₃ from interface 1", "bonds_angstrom": {"O206": 1.789, "O153": 1.805, "O181": 1.905, "O217": 1.937, "Al276": 2.457}, "iao_charge": 0.98, "Al 2p shift, eV": {"HSE06": -0.11, "r²SCAN": -0.13, "PBEsol": -0.08}, "parts_of_PBEsol's_shift_eV": {"initial_state": -0.23, "final_state": 0.15}, "change_eV": {"HSE06": -0.73, "r²SCAN": -0.77, "PBEsol": -0.64}, "parts_of_PBEsol's_change_eV": {"initial_state": -0.13, "final_state": -0.51}, "size_check_eV": -0.02}, {"atom": "O217", "which": "1.9 Å from the defect's centre", "place": "4.2 Å into the amorphous Al₂O₃ from interface 1", "bonds_angstrom": {"Al174": 1.726, "Al189": 1.806, "Al209": 1.937}, "bond_angles_degrees": [91, 92, 149], "iao_charge": -0.93, "O 1s shift, eV": {"HSE06": -0.59, "r²SCAN": -0.59, "PBEsol": -0.55}, "parts_of_PBEsol's_shift_eV": {"initial_state": -0.37, "final_state": -0.18}, "change_eV": {"HSE06": 0.77, "r²SCAN": 0.75, "PBEsol": 0.75}, "parts_of_PBEsol's_change_eV": {"initial_state": 0.87, "final_state": -0.12}, "size_check_eV": 0.05}, {"atom": "O261", "which": "2.3 Å from the defect's centre", "place": "3.4 Å into the amorphous Al₂O₃ from interface 1", "bonds_angstrom": {"Al199": 1.779, "Al189": 1.838, "Al253": 2.046}, "bond_angles_degrees": [100, 110, 148], "iao_charge": -0.89, "O 1s shift, eV": {"HSE06": -0.5, "r²SCAN": -0.5, "PBEsol": -0.49}, "parts_of_PBEsol's_shift_eV": {"initial_state": -0.26, "final_state": -0.23}, "change_eV": {"HSE06": 0.08, "r²SCAN": 0.1, "PBEsol": 0.07}, "parts_of_PBEsol's_change_eV": {"initial_state": 0.44, "final_state": -0.37}, "size_check_eV": -0.06}], "near_atoms_angstrom": {"Al209": [1.43, -0.16, -0.25], "Al276": [-0.32, 1.42, -0.94], "Al189": [-0.33, -0.68, 1.73], "O217": [1.02, 0.5, 1.53], "O181": [1.03, -1.82, 0.61], "O261": [-1.74, -1.26, 0.71], "O153": [1.6, -1.1, -1.78], "O267": [-1.38, 2.36, 0.24], "O164": [-1.81, 1.0, -1.82], "Al196": [0.9, -2.66, -0.96], "O233": [-1.22, 0.55, 2.71], "O206": [3.09, 0.4, 0.11], "O163": [-0.76, -2.56, -1.71], "Al199": [-2.32, -2.26, -0.65], "Al262": [-1.63, 2.09, 2.0], "Al174": [2.68, 0.91, 1.78], "O154": [0.39, 2.91, -1.66]}, "PBEsol's initial-state changes of the near atoms' lines, with no hole, eV": {"Al209 2p": -0.13, "Al276 2p": -1.17, "Al189 2p": 0.35, "O217 1s": 0.87, "O181 1s": 0.65, "O261 1s": 0.44, "O153 1s": -0.27, "O267 1s": 0.6, "O164 1s": 0.22, "Al196 2p": -0.07, "O233 1s": -0.24, "O206 1s": -0.12, "O163 1s": -0.08, "Al199 2p": 0.24, "Al262 2p": 0.09, "Al174 2p": 0.68, "O154 1s": -0.51}}], "agreement_of_the_functionals_on_the_changes": {"margin": 0.1, "all methods": {"on_each_atom's_sign": {"agree": 5, "disagree": 0, "too_close_to_tell": 1}, "on_each_pair's_order": {"agree": 15, "disagree": 0}}, "r²SCAN against HSE06": {"on_each_atom's_sign": {"agree": 5, "disagree": 0, "too_close_to_tell": 1}, "on_each_pair's_order": {"agree": 15, "disagree": 0}, "mean_difference": -0.0217, "mean_absolute_difference_as_percent_of_the_mean_size": 2.2, "mean_absolute_difference_in_changes_between_atoms_as_percent_of_their_mean_size": 2.1}, "PBEsol against HSE06": {"on_each_atom's_sign": {"agree": 5, "disagree": 0, "too_close_to_tell": 1}, "on_each_pair's_order": {"agree": 15, "disagree": 0}, "mean_difference": -0.0617, "mean_absolute_difference_as_percent_of_the_mean_size": 7.2, "mean_absolute_difference_in_changes_between_atoms_as_percent_of_their_mean_size": 8.0}}, "median minutes for one hole on 32 CPUs, with each functional starting from the last one's orbitals": {"PBEsol": 4.2, "r²SCAN": 4.5, "HSE06": 38.0}, "run_times": ["single points of the ground state in VASP, in PBEsol, then r²SCAN, then HSE06, 3 runs (284 to 285 atoms): 2,915 to 4,065 s each on 32 vCPUs (AMD EPYC, Intel Xeon).", "single points with a core hole in VASP, in PBEsol, then r²SCAN, then HSE06, 16 runs (284 to 285 atoms): 2,008 to 20,908 s each on 32 vCPUs (AMD EPYC, Intel Xeon)."]}